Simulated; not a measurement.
{"formula": "Y3Ni2Si2", "space_group": "Immm", "property": "electric field gradients and quadrupole couplings", "method": {"name": "r²SCAN", "program": "our DFT code", "known_error": "In our tests on 74 crystals, 83 quadrupole couplings of various elements lay typically 10% from the measured ones, and within 25% four times in five, though small ones can be far off."}, "notes": ["The gradients are for atoms at rest. Vzz is the tensor's principal value of largest size. A coupling is the size of eQVzz/h, for the isotope's tabulated quadrupole moment Q (Stone, IAEA, INDC(NDS)-0833, 2021). A site's number counts its element's sites in the structure's order.", "The gradient at Ni is less sure than the known error says. In our repeats of gradients over 0.3 × 10²¹ V/m² that passed our other checks, our DFT code's and VASP's sizes differed by over a quarter at 17 of 48 sites of Ni and 12 of 44 of Ir, against 4% of all others."], "caution": "Some of these results are doubtful; see the notes after them.", "values": {"sites": {"Y1": {"Vzz_1e21_V_per_m2": 2.45, "asymmetry": 0.5}, "Y2": {"Vzz_1e21_V_per_m2": -2.86, "asymmetry": 0.71}, "Ni": {"Vzz_1e21_V_per_m2": -3.99, "asymmetry": 0.09, "Vzz_axis": "along a", "isotope": "61Ni", "quadrupole_coupling_size_MHz": 15.6, "highest_NQR_line_MHz": 7.83}, "Si": {"Vzz_1e21_V_per_m2": 1.09, "asymmetry": 0.14}}}, "structure": {"cell": {"a": 4.054, "b": 4.139, "c": 16.788}, "sites": [["Y", "2a", 0, 0, 0], ["Y", "4j", 0.5, 0, 0.1802], ["Ni", "4i", 0, 0, 0.431], ["Si", "4j", 0.5, 0, 0.3635]], "relaxed_in": "r²SCAN", "starting_structure": "a calculated one from the Materials Project"}, "ground_state": {"method": "r²SCAN", "program": "our DFT code", "energy_above_hull_meV_per_atom": 32, "magnetic_order": "none"}, "notes_on_the_results": {"notes": ["By Löwdin's projections, Ni's d orbitals hold 8.88 electrons, and dxy + dx²−y² − (dxz + dyz)/2 − dz² is +0.03, with z along the axis of Vzz. These counts move charge from anions to cations, so they compare only between sites with like neighbours, and to about 0.03 electron. A positive imbalance makes Vzz more positive, but uneven p orbitals, which aren't counted, often outweigh it.", "At Y1, Y2 and Si, a coarser mesh of k-points may change the gradient by up to a quarter, or by 0.04 × 10²¹ V/m² where it is small."]}, "run_times": {"this_property": ["Our DFT code, r²SCAN single point with electric field gradients, 2 runs (7 atoms): 14 s (1,280 k-points) and 29 s (3,087 k-points) on 16 vCPUs (Intel Xeon).", "Our DFT code, r²SCAN single point (7 atoms, 576 k-points): 35 s on 4 vCPUs (Intel Xeon).", "Together these used 14 vCPU-minutes."]}}